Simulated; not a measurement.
{"material": "amorphous Hf₀.₈Al₀.₂O₁.₉ on monolayer MoSe₂", "family": "amorphous insulators on monolayer channels", "design": {"channel": "MoSe2", "host": "Hf", "guest": "Al", "share": 0.2, "nitrogen": 0}, "what": "one cell of amorphous Hf₀.₈Al₀.₂O₁.₉", "formula": "Al8Hf32O76", "method": "Quenched from the melt with the learned potential PET-MAD, which also gave the vibrations, and relaxed with its cell in r²SCAN (our DFT code). The gap with vibrations is from one snapshot, so its difference from the gap at rest is noisy. A gap is at Γ. It passes over one filled level for every 20 anions, and up to as many empty ones that are spread over fewer than ten atoms. The optical permittivity is from r²SCAN in VASP.", "check_against_measurements": {"summary": "This method failed its check, against 20 barriers for holes by photoemission on MoS₂ and WS₂ of one or more layers. A change of insulator was 1.31 eV off (root mean square), where 0.5 was allowed and predicting no change gives 1.28. The values were 1.0 eV off, and the worst, one each of TiO₂ and ZnO, 2.5 eV. Three changes of channel on silica were 0.95 eV off, against 0.57. Six conduction edges by internal photoemission were from 0.4 eV too low to 1.4 eV too high. These figures are from before hydrogen was tethered to the anions in the melt. The channel's gap, which the barrier for electrons subtracts, is unchecked, as are the density, the permittivity and the bonds.", "properties": {}}, "caveats": ["By our own rule, a cell is partly crystallised if its cations' strongest Bragg peak is over half a perfect crystal's. Glassy ones have 0.15 to 0.4 of it, and some lie between.", "The hybrid's gaps of these glasses can miss those of real films by about 2 eV either way. Silica's is 9.9 eV against a measured 8.9 (Afanas'ev and Stesmans, 2000)."], "quench_ps": 13.8, "partly_crystallised": false, "density_g_cm3": 7.706, "optical_permittivity_zz": 3.814, "gap_ev": {"r2scan": 4.572, "hse06": 5.661, "dielectric_dependent_pbe0": 6.54, "dielectric_dependent_pbe0_with_vibrations": 6.411}, "cations": {"Al": {"anions_around": 4.0, "median_bond_angstrom": 1.783}, "Hf": {"anions_around": 6.156, "median_bond_angstrom": 2.097}}, "largest_force_left_ev_angstrom": 0.04, "structure_from_learned_potential": {"lattice_angstrom": [[11.543, 0.0, 0.0], [0.0, 11.543, 0.0], [0.0, 0.0, 11.543]], "sites_fractional": [["O", 0.6176, 0.1752, 0.3747], ["O", 0.8374, 0.0589, 0.441], ["O", 0.9571, 0.6347, 0.5778], ["O", 0.2634, 0.3309, 0.5524], ["Hf", 0.3152, 0.4878, 0.4803], ["Hf", 0.1702, 0.937, 0.5216], ["Al", 0.6304, 0.6424, 0.9143], ["Hf", 0.8222, 0.2771, 0.1111], ["O", 0.2165, 0.5628, 0.0105], ["O", 0.9041, 0.4398, 0.1598], ["O", 0.9949, 0.9082, 0.4807], ["Hf", 0.5058, 0.8924, 0.9136], ["O", 0.8452, 0.4313, 0.6891], ["O", 0.12, 0.4702, 0.217], ["Al", 0.7673, 0.152, 0.3431], ["Hf", 0.8792, 0.9093, 0.3426], ["Al", 0.696, 0.6835, 0.4464], ["O", 0.0713, 0.3265, 0.7838], ["O", 0.3103, 0.3764, 0.8276], ["Hf", 0.0743, 0.1657, 0.7361], ["O", 0.6245, 0.8835, 0.1734], ["Hf", 0.2086, 0.9821, 0.9714], ["O", 0.47, 0.7915, 0.0525], ["Hf", 0.3226, 0.2375, 0.9463], ["O", 0.0267, 0.6685, 0.3362], ["O", 0.8015, 0.9329, 0.6958], ["Hf", 0.4874, 0.5772, 0.2799], ["O", 0.6484, 0.6669, 0.295], ["O", 0.3987, 0.5781, 0.1285], ["O", 0.4622, 0.9434, 0.3784], ["O", 0.2337, 0.8119, 0.4131], ["O", 0.3446, 0.4511, 0.3066], ["O", 0.6983, 0.6491, 0.0577], ["Hf", 0.3826, 0.6167, 0.7659], ["O", 0.7597, 0.584, 0.8636], ["O", 0.385, 0.4924, 0.6448], ["O", 0.7705, 0.1665, 0.7633], ["O", 0.2898, 0.8964, 0.1151], ["O", 0.4283, 0.1965, 0.8005], ["Hf", 0.5005, 0.0813, 0.4703], ["Hf", 0.6395, 0.8396, 0.6686], ["Hf", 0.3527, 0.0371, 0.7347], ["O", 0.4248, 0.7491, 0.2854], ["Hf", 0.782, 0.0846, 0.6026], ["O", 0.9397, 0.1876, 0.6273], ["O", 0.9819, 0.4405, 0.4302], ["O", 0.8108, 0.7896, 0.4479], ["O", 0.9788, 0.5253, 0.8849], ["Hf", 0.6698, 0.0461, 0.1102], ["O", 0.1799, 0.043, 0.3692], ["Hf", 0.2758, 0.4466, 0.1349], ["Hf", 0.5016, 0.2503, 0.2298], ["Hf", 0.8258, 0.0303, 0.8766], ["O", 0.9658, 0.6577, 0.0865], ["O", 0.1258, 0.8119, 0.9702], ["O", 0.5235, 0.3441, 0.5512], ["O", 0.199, 0.5974, 0.7754], ["O", 0.8111, 0.1268, 0.0179], ["Hf", 0.8529, 0.5352, 0.0098], ["Al", 0.0338, 0.5761, 0.4628], ["O", 0.4099, 0.7302, 0.6439], ["Hf", 0.975, 0.8399, 0.0752], ["O", 0.7881, 0.3785, 0.9836], ["Hf", 0.3999, 0.3174, 0.6726], ["O", 0.8574, 0.8859, 0.9688], ["O", 0.7435, 0.2561, 0.5552], ["O", 0.3832, 0.0173, 0.9267], ["O", 0.5059, 0.5705, 0.8734], ["Hf", 0.1155, 0.0981, 0.2015], ["O", 0.0571, 0.0022, 0.0643], ["O", 0.1725, 0.1021, 0.5992], ["O", 0.4388, 0.6072, 0.444], ["Hf", 0.926, 0.8018, 0.61], ["Hf", 0.4103, 0.7874, 0.4755], ["O", 0.193, 0.3445, 0.0106], ["O", 0.2395, 0.127, 0.0869], ["Al", 0.8335, 0.2882, 0.6805], ["O", 0.1102, 0.8169, 0.6323], ["O", 0.6122, 0.7741, 0.8338], ["O", 0.6428, 0.992, 0.9455], ["O", 0.8194, 0.2897, 0.3109], ["Hf", 0.147, 0.4536, 0.874], ["Al", 0.0582, 0.6061, 0.1941], ["Hf", 0.8772, 0.5854, 0.7392], ["Al", 0.1308, 0.7837, 0.3078], ["Hf", 0.9983, 0.3561, 0.2889], ["Hf", 0.1454, 0.7662, 0.7971], ["O", 0.6993, 0.5357, 0.4798], ["O", 0.8392, 0.8098, 0.2008], ["O", 0.6258, 0.0113, 0.5709], ["O", 0.9858, 0.0534, 0.827], ["Hf", 0.3022, 0.7174, 0.0535], ["O", 0.9703, 0.7439, 0.7785], ["O", 0.1448, 0.2564, 0.3212], ["Hf", 0.2418, 0.1915, 0.4472], ["O", 0.5015, 0.0731, 0.1667], ["O", 0.038, 0.8991, 0.2534], ["O", 0.3418, 0.9388, 0.5693], ["O", 0.4018, 0.3133, 0.0999], ["O", 0.181, 0.5774, 0.4909], ["Al", 0.7013, 0.7486, 0.1749], ["O", 0.3923, 0.1507, 0.5896], ["O", 0.7655, 0.7146, 0.6602], ["O", 0.2131, 0.1365, 0.8522], ["O", 0.4967, 0.9386, 0.7426], ["Hf", 0.4472, 0.9006, 0.2025], ["O", 0.9836, 0.2081, 0.1742], ["O", 0.3923, 0.1883, 0.3595], ["Hf", 0.6588, 0.3763, 0.4544], ["O", 0.329, 0.7517, 0.8815], ["O", 0.5696, 0.4042, 0.2984], ["O", 0.5893, 0.7777, 0.5124], ["O", 0.1763, 0.7071, 0.1853], ["O", 0.6571, 0.2249, 0.1476], ["O", 0.7915, 0.0408, 0.2388], ["O", 0.2187, 0.9308, 0.7927]]}, "structure_after_r2scan": {"lattice_angstrom": [[11.573, 0.029, 0.006], [0.029, 11.639, 0.123], [0.006, 0.123, 11.429]], "sites_fractional": [["O", 0.6147, 0.1706, 0.3782], ["O", 0.8442, 0.0642, 0.4396], ["O", 0.956, 0.6354, 0.5763], ["O", 0.2689, 0.3275, 0.5516], ["Hf", 0.313, 0.4875, 0.4815], ["Hf", 0.1718, 0.9378, 0.5216], ["Al", 0.6305, 0.645, 0.9131], ["Hf", 0.821, 0.2797, 0.1131], ["O", 0.2104, 0.5609, 0.0156], ["O", 0.9113, 0.4379, 0.157], ["O", 0.997, 0.9063, 0.479], ["Hf", 0.5177, 0.899, 0.9132], ["O", 0.8478, 0.4305, 0.6894], ["O", 0.1211, 0.4713, 0.2231], ["Al", 0.7636, 0.1529, 0.3427], ["Hf", 0.8779, 0.9119, 0.3435], ["Al", 0.6924, 0.687, 0.4497], ["O", 0.0711, 0.3256, 0.7866], ["O", 0.3093, 0.3763, 0.8299], ["Hf", 0.0791, 0.1685, 0.7362], ["O", 0.6222, 0.8843, 0.1561], ["Hf", 0.207, 0.9815, 0.9696], ["O", 0.4656, 0.7922, 0.0442], ["Hf", 0.3223, 0.2387, 0.95], ["O", 0.0229, 0.6655, 0.3357], ["O", 0.8102, 0.9362, 0.6958], ["Hf", 0.4875, 0.5762, 0.2787], ["O", 0.6445, 0.6741, 0.2967], ["O", 0.398, 0.5744, 0.1272], ["O", 0.4702, 0.9346, 0.3713], ["O", 0.2311, 0.8116, 0.4139], ["O", 0.3474, 0.4478, 0.3091], ["O", 0.697, 0.6514, 0.0587], ["Hf", 0.3741, 0.6128, 0.7633], ["O", 0.7587, 0.585, 0.8633], ["O", 0.3842, 0.4893, 0.6449], ["O", 0.7775, 0.1689, 0.7603], ["O", 0.2874, 0.8942, 0.1136], ["O", 0.4305, 0.196, 0.807], ["Hf", 0.4964, 0.0684, 0.4715], ["Hf", 0.6489, 0.8436, 0.6689], ["Hf", 0.3545, 0.0381, 0.7372], ["O", 0.4201, 0.7466, 0.2766], ["Hf", 0.7849, 0.0872, 0.6002], ["O", 0.947, 0.1881, 0.6236], ["O", 0.9774, 0.4361, 0.4318], ["O", 0.8031, 0.797, 0.4506], ["O", 0.9755, 0.5202, 0.8891], ["Hf", 0.6691, 0.0508, 0.1072], ["O", 0.1768, 0.0448, 0.3699], ["Hf", 0.275, 0.4439, 0.1383], ["Hf", 0.5034, 0.2489, 0.233], ["Hf", 0.8314, 0.0369, 0.8782], ["O", 0.9627, 0.6594, 0.0874], ["O", 0.1212, 0.8158, 0.9687], ["O", 0.5293, 0.3495, 0.5542], ["O", 0.1912, 0.5919, 0.7741], ["O", 0.8138, 0.1323, 0.0191], ["Hf", 0.8499, 0.5379, 0.0134], ["Al", 0.0288, 0.5709, 0.4625], ["O", 0.377, 0.7277, 0.6369], ["Hf", 0.9747, 0.8408, 0.0771], ["O", 0.7751, 0.3867, 0.9926], ["Hf", 0.4059, 0.3162, 0.6742], ["O", 0.857, 0.8908, 0.9706], ["O", 0.7494, 0.2581, 0.5511], ["O", 0.3842, 0.0086, 0.9258], ["O", 0.5062, 0.5795, 0.8667], ["Hf", 0.1149, 0.0974, 0.2009], ["O", 0.0569, 0.0026, 0.0664], ["O", 0.1791, 0.1001, 0.6013], ["O", 0.4356, 0.6069, 0.4416], ["Hf", 0.9287, 0.8011, 0.612], ["Hf", 0.407, 0.7844, 0.4706], ["O", 0.1917, 0.343, 0.016], ["O", 0.2399, 0.1251, 0.0858], ["Al", 0.8418, 0.2889, 0.6748], ["O", 0.1096, 0.8206, 0.635], ["O", 0.6213, 0.7797, 0.8358], ["O", 0.6474, 0.0055, 0.9377], ["O", 0.8164, 0.2901, 0.3083], ["Hf", 0.1439, 0.4523, 0.8772], ["Al", 0.0584, 0.6053, 0.1929], ["Hf", 0.8779, 0.5829, 0.7403], ["Al", 0.1265, 0.7802, 0.3108], ["Hf", 0.0005, 0.3543, 0.2902], ["Hf", 0.1469, 0.7641, 0.7985], ["O", 0.6996, 0.539, 0.4793], ["O", 0.8367, 0.8125, 0.2028], ["O", 0.6319, 0.0087, 0.5689], ["O", 0.9929, 0.0584, 0.8326], ["Hf", 0.3013, 0.7146, 0.0553], ["O", 0.9719, 0.738, 0.78], ["O", 0.1499, 0.2588, 0.3205], ["Hf", 0.2445, 0.1906, 0.4476], ["O", 0.5013, 0.0742, 0.1637], ["O", 0.0359, 0.8961, 0.2546], ["O", 0.3494, 0.948, 0.5559], ["O", 0.4016, 0.3118, 0.1024], ["O", 0.1759, 0.5712, 0.4894], ["Al", 0.701, 0.7521, 0.1732], ["O", 0.4016, 0.1516, 0.5937], ["O", 0.7689, 0.7167, 0.6619], ["O", 0.2185, 0.1351, 0.8513], ["O", 0.4968, 0.9345, 0.7398], ["Hf", 0.4463, 0.9, 0.1953], ["O", 0.9837, 0.2073, 0.1786], ["O", 0.3932, 0.1797, 0.3597], ["Hf", 0.6624, 0.3805, 0.4541], ["O", 0.3154, 0.7382, 0.8812], ["O", 0.5716, 0.4049, 0.2979], ["O", 0.5829, 0.7715, 0.5237], ["O", 0.1735, 0.7075, 0.1865], ["O", 0.6574, 0.225, 0.1503], ["O", 0.7832, 0.0391, 0.2419], ["O", 0.2223, 0.9295, 0.791]]}, "run_times": ["r²SCAN and HSE06 on the channel in our DFT code, 2 runs (3 to 12 atoms): 10 to 58 s each on 16 vCPUs (AMD EPYC).", "melt, quench and vibrations of the glass with PET-MAD, 6 runs (116 atoms): 1,861 to 2,797 s each on 4 vCPUs (AMD EPYC).", "r²SCAN relaxation of the glass in our DFT code, 6 runs (116 atoms): 190 to 754 s each on 16 vCPUs (AMD EPYC, Intel Xeon).", "levels of the glass in our DFT code, once with HSE06 and twice with dielectric-dependent PBE0, 6 runs (116 atoms): 586 to 992 s each on 16 vCPUs (AMD EPYC, Intel Xeon).", "melt and quench of the film with PET-MAD, 16 runs (128 atoms): 2,129 to 2,770 s each on 4 vCPUs (AMD EPYC).", "relaxation of the sheet on the film with PET-MAD and D3, 16 runs (164 atoms): 419 to 1,686 s each on 4 vCPUs (AMD EPYC).", "r²SCAN+rVV10 relaxation of the stack in our DFT code, 16 runs (164 atoms): 115 to 272 s each on 16 vCPUs (AMD EPYC)."]}